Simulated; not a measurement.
{"formula": "Na2HoBiS4", "space_group": "P2/m", "property": "electric field gradients and quadrupole couplings", "method": {"name": "r²SCAN", "program": "our DFT code", "known_error": "In our tests on 74 crystals, 83 quadrupole couplings of various elements lay typically 10% from the measured ones, and within 25% four times in five, though small ones can be far off."}, "notes": ["The gradients are for atoms at rest. Vzz is the tensor's principal value of largest size. A coupling is the size of eQVzz/h, for the isotope's tabulated quadrupole moment Q (Stone, IAEA, INDC(NDS)-0833, 2021, and for Bi arXiv:2503.19488). A site's number counts its element's sites in the structure's order. The gradients are calculated with harder PAW data than usual, which can change the gradients at elements other than Bi by about a tenth.", "Spin–orbit coupling is left out, which can move the gradients at and beside Bi. In our tests it moved some heavy elements' by next to nothing, and Bi's in Bi₂Se₃ by over half.", "Any hyperfine field from the 4f moments of Ho is left out.", "The remaining notes are on the crystal's structure and ground state.", "Ho is calculated as trivalent, with its 4f electrons held in the core, so their moment and levels are left out. Its PAW file is pslibrary's, regenerated with an added f projector that was set by agreement with VASP.", "Without spin–orbit coupling, the gap in r²SCAN of a compound of Pb, Bi or Po can be far wider than the real one, as it is in PbTe and Bi₂Te₃.", "With spin–orbit coupling a gap in r²SCAN is usually too narrow, so it needn't be nearer the real one than the gap without.", "The ground state's values with spin–orbit coupling are our DFT code's without it, plus the changes that VASP finds in r²SCAN, since our DFT code can't add it with our PAW files that hold 4f electrons in the core."], "caution": "The crystal's structure or ground state is in some doubt; see the notes after the results.", "structure": {"cell": {"a": 6.963, "b": 3.994, "c": 7.045, "beta": 109.08}, "sites": [["Na", "1a", 0, 0, 0], ["Na", "1e", 0.5, 0.5, 0], ["Ho", "1f", 0, 0.5, 0.5], ["Bi", "1g", 0.5, 0, 0.5], ["S", "2m", 0.2357, 0, 0.7287], ["S", "2n", 0.2462, 0.5, 0.265]], "relaxed_in": "r²SCAN", "starting_structure": "a calculated one from the Alexandria database"}, "values": {"sites": {"Na1": {"Vzz_1e21_V_per_m2": -0.146, "asymmetry": 0.56, "isotope": "23Na", "quadrupole_coupling_size_MHz": 0.368, "highest_NQR_line_MHz": 0.193}, "Na2": {"Vzz_1e21_V_per_m2": -0.111, "asymmetry": 0.41, "isotope": "23Na", "quadrupole_coupling_size_MHz": 0.28, "highest_NQR_line_MHz": 0.144}, "Ho": {"Vzz_1e21_V_per_m2": null}, "Bi": {"Vzz_1e21_V_per_m2": 2.93, "asymmetry": 0.27, "Vzz_axis": "at 49° to its shortest bond (to S)", "isotope": "209Bi", "quadrupole_coupling_size_MHz": 29.9, "highest_NQR_line_MHz": 4.95}, "S1": {"Vzz_1e21_V_per_m2": 5.12, "asymmetry": 0.08, "isotope": "33S", "quadrupole_coupling_size_MHz": 8.6, "highest_NQR_line_MHz": 4.3}, "S2": {"Vzz_1e21_V_per_m2": -5.23, "asymmetry": 0.04, "isotope": "33S", "quadrupole_coupling_size_MHz": 8.77, "highest_NQR_line_MHz": 4.39}}}, "ground_state": {"method": "r²SCAN", "program": "our DFT code", "energy_above_hull_meV_per_atom": 2, "magnetic_order_without_4f_moments": "none"}, "notes_on_the_results": {"notes": ["In 10²¹ V/m², Vzz comes out as +2.65 (asymmetry 0.47) at Ho. That isn't given as a value, since the 4f electrons are frozen as a round shell, which leaves out their own gradient.", "By Löwdin's projections, Bi's p orbital along the axis of Vzz holds 0.69 electrons, and the two across it 0.71 each on average. These counts move charge from anions to cations, so they compare only between sites with like neighbours, and to about 0.03 electron. In our tests an imbalance of under 0.2 electron followed the gradient poorly.", "The remaining notes are on the crystal's structure and ground state.", "The ground state's band edges weren't searched for again with spin–orbit coupling, so its gap with that may be too wide."]}, "run_times": {"this_property": ["Our DFT code, r²SCAN single point with electric field gradients (8 atoms, 224 k-points, 800 eV cutoff): 43 s on 4 vCPUs (Intel Xeon).", "Our DFT code, r²SCAN single point (8 atoms, 224 k-points): 39 s on 4 vCPUs (Intel Xeon).", "Together these used 5.5 vCPU-minutes."]}}